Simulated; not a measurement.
{"formula": "ZnSeO3·H2O", "space_group": "P2_1/c", "property": "Seebeck coefficient against doping and temperature", "of": {"carriers": "electrons"}, "method": {"name": "Boltzmann equation at a constant relaxation time, on HSE06's bands with spin–orbit coupling, as our own script fitted them to its levels and r²SCAN's", "program": "The DFT code and BoltzTraP2 26.3.1", "known_error": "In our only tests with gaps over 1 eV in r²SCAN, on three oxides and TiCoSb, whose gaps reach 2.2 eV, it fell short of all 14 measured coefficients, typically by a third."}, "notes": ["BoltzTraP2 interpolated the bands from 371 k-points that symmetry leaves distinct, and misses further points near the edges by about 2 meV.", "Each mass is that of one parabolic band with as many electrons and the same conductivity or Seebeck coefficient.", "The values without an axis are for grains of all orientations side by side. In so low a symmetry the axes are the conductivity's principal ones, which are found anew at each doping and temperature.", "While one sign of carrier conducts, the coefficient depends on how the relaxation time changes with energy, and not on its length. The second set of values has scattering in proportion to the density of states, which in doped crystals missed measurements by more, nearly always falling short, and sometimes had the wrong sign.", "Doping only moves the Fermi level in the static crystal's bands, which is crude at 10²¹ per cm³. Phonon drag and polarons are left out, and whether the crystal can be so doped or so heated isn't calculated.", "The remaining notes are on the crystal's structure and ground state.", "The gap in r²SCAN+rVV10 is typically 20 to 30% too narrow, by our tests."], "caution": "Some of these results are doubtful; see the notes after them.", "structure": {"cell": {"a": 4.746, "b": 12.821, "c": 7.254, "beta": 128.81}, "sites": [["Zn", "4e", 0.197, 0.2318, 0.3811], ["H", "4e", 0.2701, 0.6088, 0.9535], ["H", "4e", 0.442, 0.627, 0.2183], ["Se", "4e", 0.3792, 0.598, 0.614], ["O", "4e", 0.0435, 0.6286, 0.6215], ["O", "4e", 0.2663, 0.1764, 0.6677], ["O", "4e", 0.2932, 0.6718, 0.3833], ["O", "4e", 0.4993, 0.1101, 0.3863]], "relaxed_in": "r²SCAN+rVV10", "starting_structure": "a calculated one from the Materials Project"}, "values": {"net_doping_per_cm3": [1e+18, 1e+19, 1e+20, 1e+21], "seebeck_coefficient_microvolt_per_K": {"300 K": [-723, -525, -329, -148], "600 K": [-796, -597, -399, -203], "900 K": [-825, -627, -428, -230]}, "seebeck_coefficient_with_scattering_by_density_of_states_microvolt_per_K": {"300 K": [-652, -454, -261, -104], "600 K": [-769, -571, -375, -192], "900 K": [-819, -620, -423, -230]}, "seebeck_coefficient_by_axis_microvolt_per_K": {"best conducting": {"300 K": [-733, -535, -340, -163], "600 K": [-809, -610, -412, -216], "900 K": [-837, -638, -440, -241]}, "second": {"300 K": [-702, -504, -308, -122], "600 K": [-776, -578, -380, -197], "900 K": [-817, -618, -420, -220]}, "third": {"300 K": [-732, -534, -338, -152], "600 K": [-792, -594, -395, -185], "900 K": [-810, -611, -413, -215]}}, "conductivity_over_relaxation_time_1e18_per_ohm_m_s": {"300 K": [0.0062, 0.062, 0.61, 5.2], "600 K": [0.0045, 0.045, 0.44, 4.1], "900 K": [0.0037, 0.036, 0.36, 3.4]}, "conductivity_over_relaxation_time_by_axis_1e18_per_ohm_m_s": {"best conducting": {"300 K": [0.0081, 0.08, 0.79, 7.1], "600 K": [0.0064, 0.064, 0.63, 6.0], "900 K": [0.0055, 0.055, 0.55, 5.3]}, "second": {"300 K": [0.0058, 0.058, 0.57, 4.4], "600 K": [0.0035, 0.035, 0.34, 3.2], "900 K": [0.0028, 0.028, 0.27, 2.6]}, "third": {"300 K": [0.0048, 0.048, 0.47, 4.2], "600 K": [0.0035, 0.035, 0.34, 3.0], "900 K": [0.0026, 0.026, 0.26, 2.4]}}, "fermi_level_above_the_conduction_band_bottom_eV": {"300 K": [-0.15, -0.1, -0.03, 0.04], "600 K": [-0.37, -0.25, -0.13, 0.0], "900 K": [-0.6, -0.42, -0.24, -0.05]}, "conductivity_mass_in_electron_masses": {"300 K": [4.5, 4.5, 4.6, 5.4], "600 K": [6.3, 6.3, 6.4, 6.9], "900 K": [7.7, 7.7, 7.8, 8.2]}, "seebeck_mass_in_electron_masses": {"300 K": [5.9, 5.9, 6.0, 6.0], "600 K": [5.2, 5.2, 5.2, 4.9], "900 K": [4.3, 4.4, 4.3, 4.1]}, "highest_power_factor_over_relaxation_time_1e10_W_per_m_K2_s": {"300 K": 12, "600 K": 17, "900 K": 18}, "doping_at_that_power_factor_per_cm3": {"300 K": 8e+20, "600 K": 1e+21, "900 K": 1e+21}, "seebeck_coefficient_at_that_power_factor_microvolt_per_K": {"300 K": -165, "600 K": -203, "900 K": -230}, "gap_of_these_bands_eV": 5.89}, "ground_state": {"method": "r²SCAN+rVV10", "program": "dft", "energy_above_hull_meV_per_atom": 4, "magnetic_order": "none"}, "notes_on_the_results": {"notes": ["The bands are r²SCAN's, corrected by a fit to HSE06's own levels at 49 k-points. Near the edges the fit misses a point that is left out of it by about 15 meV, on average.", "The bands have a gap of 5.89 eV, against a gap of 4.79 eV in r²SCAN with spin–orbit coupling.", "Within 0.3 eV of their bottom, the conduction bands have minima at a point near k = (0.3, 0, −0.76) (2 valleys), at the zone-boundary point k = (0.5, 0.5, 0) (one valley, 0.06 eV higher), at a point near k = (0.44, 0, −0.43) (2 valleys, 0.26 eV higher) and at the zone-boundary point k = (0.5, 0.5, −0.5) (one valley, 0.29 eV higher). Here k is in the reciprocal axes of the conventional cell. Near the valence band's top the fit misses one of HSE06's own levels by 41 meV. Valleys with a barrier of under 15 meV between them count as one.", "The highest power factor is sought among the dopings of 10¹⁷ to 10²¹ per cm³ that give the coefficient the carriers' own sign, and leave the Fermi level within 0.5 eV of the gap. At 600 and 900 K it is still rising at one of those limits."]}, "run_times": {"this_property": ["r²SCAN single point (32 atoms, 30 k-points): 24 s on 4 vCPUs (AMD EPYC).", "r²SCAN single point (32 atoms, 112 k-points): 17 s on 16 vCPUs (AMD EPYC).", "r²SCAN single point with band energies, 3 runs (32 atoms, 30 k-points): from 11 s (bands at 27 k-points) to 16 s (bands at 99 k-points) on 16 vCPUs (AMD EPYC), summing to 41 s.", "r²SCAN+SOC single point with band energies, 8 runs (32 atoms, 30 k-points): from 23 s (bands at 7 k-points) to 63 s (bands at 66 k-points) on 16 vCPUs (AMD EPYC), summing to 5.8 min.", "Gaussian-process model of a hybrid's correction to the bands, 4 runs: 2 to 4 s each on 4 vCPUs, summing to 11 s.", "HSE06+SOC single point with band energies, 6 runs (32 atoms, 12 k-points, light settings): from 55 s (bands at 6 k-points) to 2.8 min (bands at 9 k-points) on 32 vCPUs, summing to 10 min.", "BoltzTraP2, band interpolation and Boltzmann transport (32 atoms, 19 bands, 371 irreducible k-points): 6 s on 4 vCPUs (AMD EPYC).", "BoltzTraP2, band interpolation and search for valleys (32 atoms, 19 bands, 371 irreducible k-points): 3 s on 4 vCPUs (AMD EPYC).", "Together these used 7.2 vCPU-hours."]}}